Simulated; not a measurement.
{"property": "adsorption energy", "adsorbate": "SiH(NMe2)3", "adsorbate_name": "tris(dimethylamino)silane", "adsorbate_formula": "C6H19N3Si", "surface": "bare anatase TiO₂(101)", "series": ["Adsorption of the dimethylaminosilanes on bare anatase TiO₂(101), changing the number of amino groups", "Adsorption of SiH(NMe2)3 on bare oxides, changing the oxide"], "definition": "The energy of the slab with one adsorbate, less those of the relaxed clean slab and the free adsorbate, so that a negative one means binding. It has no zero-point, thermal or spin–orbit term.", "method": "Plane-wave PAW DFT, with a dipole correction and Gaussian smearing of 0.01 eV, extrapolated to none. r²SCAN+rVV10 relaxed the slabs at a cutoff of 570 eV with the Γ point. rev-vdW-DF2, RPBE-D3, HSE06-D3 and ωB97M-V are self-consistent single points on those structures, at 510 eV (570 for ωB97M-V). D3 is the dftd3 library's, with zero damping for RPBE and Becke–Johnson damping for HSE06. The free adsorbate is in a box, at Γ, relaxed from a conformer that the learned potential OrbMol chose. The DFT code's cutoffs are the middle of a smooth edge, and its single points have its search for lower electronic states. The slab's runs have no spin, and that with the adsorbate was tested for a magnetic state.", "slab": "The slab was cut from the bulk crystal, with 4 corrugated layers, of which the lowest is held. Its back is bare and relaxed. Its cell has 96 O and 48 Ti, and one adsorbate on one side, which is 0.86 per nm².", "search": "The learned potential PET-MAD with D3 and another learned potential proposed poses from 240 starts and 48 further moves. DFT took a few steps in 10 trials, and went on to relax 4. The search was for the whole molecule, and didn't look for its reactions, whose products may lie much lower. Starts were put in contact, so a barrier may lie between the gas and a structure here.", "known_errors": "Against 25 measured energies of small molecules on bare MgO, TiO₂ and ZnO, r²SCAN+rVV10 passed our check. It missed them by 0.12 eV on average (20% of their mean), always binding too strongly, and changes between like cases by 0.08 eV (23%). The other methods' errors in the energies were 9% in rev-vdW-DF2, 17% in RPBE-D3, 24% in HSE06-D3 and 19% in ωB97M-V. None of those adsorbates had Si, so this case counts as unchecked. In 76 adsorptions of molecules on silicon and, less often, its oxide and nitride, mostly weak ones, the mean differences from our values corrected to CCSD(T) were 8% (0.05 eV) for r²SCAN+rVV10, 10% for rev-vdW-DF2, 12% for ωB97M-V, 15% for RPBE-D3 and 17% for HSE06-D3. In 70 random cases, two searches that were at least as thorough as this one differed by over 0.05 eV in five (by up to 1.2 eV, or about 50%), and in a sixth only one of them found a minimum with the molecule whole. So a lower structure is missed in a few per cent or more. In 25 cases, 1.3 to 2 times the area moved the energy by 0.02 eV on average (1%), and 0.19 at most. In 27 cases on nine crystalline faces, a slab half as thick again moved it by 0.01 eV on average (1%) and 0.08 at most, but on rutile TiO₂(110) the thickness moved it by up to 0.3 eV (12%).", "doubts": ["Some of these results are doubtful; see the notes after them."], "adsorption_energy_eV": {"r²SCAN+rVV10": -1.49, "rev-vdW-DF2": -1.19, "RPBE-D3": -1.36, "HSE06-D3": -1.63, "ωB97M-V": -1.61}, "agreement": "The 5 functionals agree on the sign. They span 0.44 eV, or 30% of r²SCAN+rVV10's value.", "lower_product_from_another_start": {"about": "So in r²SCAN+rVV10 the whole adsorbate is at best metastable. The barrier to this wasn't calculated and may be high, and other products may lie lower.", "mesh": "This state may have a partly filled band, so it and the clean slab also had single points with a Γ-centred 3×3 mesh. Those raise its energy in r²SCAN+rVV10 by 0.25 eV (11% of the first value), and give the values here. A rise from filling a band belongs to this coverage, and would be smaller for a more dilute adsorbate.", "binding": "Its Si is bonded to 1 O of the surface. It has rearranged. Within the adsorbate 1 Si–H bond opened and 1 N–H bond formed.", "energy_from_the_same_zero_eV": {"r²SCAN+rVV10": -1.94, "rev-vdW-DF2": -1.78, "RPBE-D3": -1.82, "HSE06-D3": null, "ωB97M-V": null}, "why_null": {"HSE06-D3": "It was run only on the first mesh, which is too coarse for this state.", "ωB97M-V": "This state may have a partly filled band, which a hybrid with full exchange at long range doesn't suit."}, "the_same_on_the_first_mesh_which_is_too_coarse_eV": {"r²SCAN+rVV10": -2.19, "rev-vdW-DF2": -2.02, "RPBE-D3": -2.06, "HSE06-D3": -1.9, "ωB97M-V": null}}, "log10_of_the_desorption_rate_per_s": {"about": "Only an estimate, which takes the binding energy for the barrier. Its prefactor of 1e16 per second is assumed, and could be off by two or three powers of ten. Each 0.1 eV of error in the energy is about another, and r²SCAN+rVV10 mostly binds too strongly, so the true rate is probably higher, and may lie outside the range. A reaction may come first.", "150 °C": {"r²SCAN+rVV10": -2, "range_over_the_functionals": [-3, 2]}, "300 °C": {"r²SCAN+rVV10": 3, "range_over_the_functionals": [2, 6]}}, "in_r²SCAN+rVV10": {"geometry": {"about": "A bond here is a distance within 0.4 Å of the sum of two covalent radii, or 0.3 Å with H.", "binding": "2 of its N are each bonded to 1 Ti of the surface.", "bonds_to_the_surface": {"adsorbate N (which had bonds to 2 C and 1 Si) to surface Ti (which had bonds to 5 O)": {"ang": [2.39, 2.42], "bond_index_ICOBI": [0.28, 0.27]}}, "height_of_its_lowest_N_over_the_outermost_O_ang": 1.66, "its_most_changed_bonds_free_and_adsorbed_ang": {"Si–N": [[1.716, 1.811], [1.718, 1.806], [1.713, 1.699]], "C–N": [[1.446, 1.491], [1.447, 1.49], [1.445, 1.488], [1.449, 1.49]], "C–H": [[1.101, 1.089], [1.101, 1.091], [1.098, 1.09], [1.098, 1.091]]}, "largest_move_in_the_slab_but_for_H_ang": {"Ti": 0.21}, "shortest_distance_to_its_periodic_images_ang": 4.15}, "parts_of_the_energy_eV": {"straining_the_slab": 0.55, "straining_the_adsorbate": 0.94, "between_its_periodic_images_without_the_slab": -0.01, "joining_the_two_in_those_shapes": -2.97}, "rVV10's_term_within_the_whole_eV": -0.78, "bader_charges_e": {"net_on_the_adsorbate's_atoms": 0.18, "at_its_closest_bonds_before_and_after": {"adsorbate N (which had bonds to 2 C and 1 Si)": [-1.54, -1.46], "surface Ti (which had bonds to 5 O)": [2.29, 2.32]}}, "dipole_of_the_free_adsorbate_debye": 0.69, "shift_of_the_vacuum_level_on_adsorption_eV": -1.24, "other_relaxed_structures_on_the_first_mesh": [{"binding": "2 of its N are each bonded to 1 Ti of the surface.", "closest_bonds": ["adsorbate N (which had bonds to 2 C and 1 Si) to surface Ti (which had bonds to 5 O), 2.42 Å", "adsorbate N (which had bonds to 2 C and 1 Si) to surface Ti (which had bonds to 5 O), 2.43 Å"], "energy_from_the_same_zero_eV": -1.46}, {"binding": "1 of its H is bonded to 1 Ti of the surface.", "closest_bonds": ["adsorbate H (which had bonds to 1 Si) to surface Ti (which had bonds to 5 O), 2.16 Å"], "energy_from_the_same_zero_eV": -1.01}], "structure": {"about": "In Å, from the slab's nearest atom, with z along the outward normal.", "cell_ang": [[11.325, 0.0, 0.0], [0.0, 10.247, 0.0], [0.0, 0.0, 34.0]], "adsorbate": ["Si 0.07 3.60 2.52", "H 0.07 2.85 3.81", "C 0.47 5.58 4.36", "N 0.11 5.24 2.99", "C 0.03 6.42 2.16", "H 1.46 6.06 4.40", "H 0.49 4.70 4.99", "H -0.26 6.28 4.77", "H -0.22 6.15 1.13", "H 0.99 6.96 2.15", "H -0.74 7.10 2.54", "C -2.57 3.86 2.47", "N -1.49 3.12 1.75", "C -1.74 1.67 2.00", "H -2.48 4.93 2.31", "H -2.54 3.65 3.55", "H -3.53 3.53 2.08", "H -1.70 1.44 3.07", "H -1.03 1.06 1.46", "H -2.74 1.42 1.63", "C 2.70 3.76 2.43", "N 1.60 3.04 1.73", "C 1.81 1.59 1.98", "H 2.64 4.83 2.25", "H 3.65 3.39 2.05", "H 2.66 3.56 3.51", "H 1.75 1.38 3.06", "H 1.08 0.99 1.45", "H 2.80 1.31 1.63"], "nearest_atoms_of_the_slab": ["O 0.00 0.00 0.00", "O -1.92 5.22 0.09", "O 3.81 0.00 0.05", "O 1.89 5.21 0.11", "O -3.79 0.01 0.06", "Ti 1.89 3.52 -0.60", "Ti -1.87 3.53 -0.61", "O 0.00 6.69 -1.35", "O 3.80 3.00 -0.49", "O -3.77 3.00 -0.48", "O 0.01 3.03 -0.64", "O 1.90 1.58 -1.32", "O -1.88 1.59 -1.32", "Ti -1.90 6.30 -1.38", "Ti 0.01 1.20 -1.44", "O 1.89 8.16 -0.59", "O -1.89 8.16 -0.60", "Ti 3.78 1.19 -1.36", "Ti -3.76 1.19 -1.36", "Ti 0.00 8.64 -0.86", "Ti 1.89 6.29 -1.36", "O 5.67 5.12 0.10", "Ti 5.68 3.51 -0.77"]}}, "orbital_levels_from_the_vacuum_eV": {"about": "A thin slab's edges differ from a thick crystal's, and may be those of either face. An empty level within 1.2 eV of the vacuum is left out.", "r²SCAN+rVV10": {"clean_slab_over_the_whole_zone": {"highest_filled": -7.73, "lowest_empty": -4.96}, "free_adsorbate": {"highest_filled": -4.91}, "clean_slab_on_the_mesh": {"highest_filled": -7.85, "lowest_empty": -4.96}, "with_the_adsorbate_on_the_mesh": {"highest_filled": -5.4, "lowest_empty": -3.72, "shares_of_those_on_the_adsorbate": [0.98, 0.0]}}, "HSE06": {"clean_slab_over_the_whole_zone": {"highest_filled": -8.46, "lowest_empty": -4.55}, "free_adsorbate": {"highest_filled": -5.6}, "clean_slab_on_the_mesh": {"highest_filled": -8.58, "lowest_empty": -4.55}, "with_the_adsorbate_on_the_mesh": {"highest_filled": -6.07, "lowest_empty": -3.31, "shares_of_those_on_the_adsorbate": [0.99, 0.0]}}}, "notes_on_the_results": {"doubts": ["In the product from another start the highest filled level lies on the slab, and in HSE06 is 3.7 eV above that of the clean one, when both are counted from the vacuum on the slab's far side. That is close to the clean one's gap on the relaxations' mesh (4.0 eV), given that a transfer of charge also shifts the bands. So electrons have probably gone into the slab's conduction band. That energy may then depend more than usual on the coverage and the functional, and a self-trapped state, which could be lower, wasn't searched for."]}, "runs_below": "They are those on the slab with its adsorbate, and any that ran out of memory. The references' had like inputs, and are left out with their warnings. The first steps were stopped after six on purpose, which the DFT code can call a failure.", "run_times": ["relaxations with a learned potential, and not DFT (173 atoms): 34 s on one shared H100.", "search for poses with the learned potential PET-MAD-S 1.6.0 and D3 (173 atoms): 2,832 s on 16 vCPUs (AMD EPYC).", "r²SCAN+rVV10 first steps from several poses in the DFT code, 3 runs (173 atoms): 333 to 743 s each on 8 vCPUs (AMD EPYC).", "r²SCAN+rVV10 relaxation, 4 runs (173 atoms): 56 to 464 s each on 8 vCPUs (AMD EPYC).", "run in the DFT code that needed more memory, 4 runs: 247 to 309 s each on 8 vCPUs (AMD EPYC).", "r²SCAN+rVV10 single point, 5 runs (173 atoms): 193 to 413 s each on 16 vCPUs (AMD EPYC).", "rev-vdW-DF2 and RPBE single points, 2 runs (173 atoms): 73 to 89 s each on 8 vCPUs (AMD EPYC).", "HSE06 single point, 2 runs (173 atoms): 18 to 20 s each on one H200.", "ωB97M-V single point, 2 runs (173 atoms): 35 to 50 s each on one H200.", "rev-vdW-DF2 single point (173 atoms): 179 s on 16 vCPUs (Intel Xeon).", "RPBE single point (173 atoms): 150 s on 16 vCPUs (AMD EPYC)."]}